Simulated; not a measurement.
{"fragment": "Sc(CH3C(CH2)CH3)Br2", "formula": "ScC4H8Br2", "face": "Al₃Sc(111)", "about": "Part of a network of reactions for the thermal atomic layer deposition of Al3Sc on itself. The slab was cut from the crystal at rev-vdW-DF2's lattice (a = 4.094 Å), and is 7.3 Å thick, with its lowest 50% of atoms held and Al and Sc outermost. In rev-vdW-DF2 it had the lowest surface energy of 9 endings of 5 low-index faces that aren't polar, each in its smallest cell, at chemical potentials midway between those of the film's equilibria with its two neighbouring solids. In rev-vdW-DF2's tests of this slab with Cl, CO and an adatom, a finer k-mesh than the energies' moved an energy of adsorption by up to 0.03 eV (2.3%), a wider cell (where the site was the same) by 0.04 eV (2.8%), and more held layers by 0.11 eV (7.6%), where the percentages are of those energies' mean size.", "method": "Plane-wave PAW DFT. rev-vdW-DF2 made the structures and vibrations, from starts that learned potentials proposed, and r²SCAN+rVV10, optB88-vdW and RPBE are single points on those structures. optB88-vdW is close kin to rev-vdW-DF2, so their agreement shows little, and RPBE has no dispersion, so it binds large fragments too weakly. A star marks what is adsorbed. Each fragment is alone in its cell on a clean face, where a film that grows is crowded and rough. Energies are electronic, with no zero-point energy unless they say so. The slab is Al48Sc16, with its lowest 32 atoms held, in a cell of 1.16 nm² by 27.5 Å, with a dipole correction. Its k-mesh is 2×2 shifted for structures and 3×3 shifted for energies, which are extrapolated from a Gaussian smearing of 0.2 eV. Each energy had a search for lower electronic states. rev-vdW-DF2's also tested for a magnet, and the other methods have spin only where it found one. Free molecules and solids were relaxed in rev-vdW-DF2 too, in cells and meshes of their own, and each method has one cutoff for them and the slab. Atoms count as bonded within 1.22 times the sum of their covalent radii plus 0.1 Å, and hollows of different stacking aren't told apart. Wavenumbers are with the slab held still, so by the reduced mass the stretch of a bond to one of its atoms is too low, by up to about half where that atom is much the lighter.", "search": "The learned potential PET-MAD relaxed 112 starts, which were made by docking it at random sites. It then tried 96 changes to the lowest. Another learned potential relaxed 144 more starts. DFT relaxed 5 of the proposed structures.", "known_errors": ["Against 9 binding energies of H, O and small molecules on Ru, Rh and Ir, derived from measurements, the mean absolute error was 0.33 eV (29% of the mean size) in rev-vdW-DF2, 0.49 (43%) in r²SCAN+rVV10, 0.33 (29%) in optB88-vdW and 0.29 (25%) in RPBE. In rev-vdW-DF2, all of them were too strong. RPBE's error is mostly that of NH₃ and two alkanes, which it binds too weakly or not at all. In rev-vdW-DF2, 7 differences between them of over 0.2 eV (0.61 on average) were 25% off, and 100% had the right sign. So rev-vdW-DF2 missed our pass mark (0.2 eV and 25%, with differences under 50% off and 85% right in sign). Trends between faces are barely tested. No measured case had a halogen, a precursor or a large ligand, or was on Mo or a compound.", "In all 26 whole reactions that were checked against tabulated enthalpies (of metal halides, carbonyls and RuO₄), all four methods put the way from the gaseous precursor to the film too far uphill, by a mean 1.6 to 1.9 eV a molecule (47% to 57% of the mean size). Their spread doesn't show this error, and how it's shared among the steps is unknown.", "A random 75 early fragments were searched again, about three times as hard and from another seed. In rev-vdW-DF2 that found a state over 0.1 eV lower (3% of a mean formation energy) in 6 of them, by at most 0.8 eV. The larger ones among them had had about 50 to 65 starts on PET-MAD, where later ones have 112."], "first_starts_that_became_something_else_on_PET-MAD": {"ScBr2* + CH3C(CH2)CH3*": 1}, "formation_energy_eV": {"reaction": "Sc(solid) + 2 HBr(g) + 4 CH4(g) → Sc(CH3C(CH2)CH3)Br2* + 5 H2(g)", "rev-vdW-DF2": -2.82, "r²SCAN+rVV10": -2.83, "optB88-vdW": -3.1, "RPBE": -0.92, "range": "2.18 eV, 90% of their mean size (0.28 eV without RPBE)", "signs": "agree"}, "in_rev-vdW-DF2": {"bonded": "Sc to 3 Al; Br to 1 Sc (×2)", "bonds_to_the_slab_Å": {"Sc1–Al(s)": [2.77, 2.94, 2.95], "Br2–Sc(s)": [2.81], "Br3–Sc(s)": [2.8]}, "own_bonds_Å": {"Sc1–Br2": 2.61, "Sc1–Br3": 2.62, "Sc1–C4": 2.46, "C4–C7": 1.36, "C7–C8": 1.5, "C7–C12": 1.5}, "bader_charge_e": -0.01, "bader_charges_e": {"Sc1": 1.48, "Br2": -0.7, "Br3": -0.7, "C4": -0.23, "C7": -0.02, "C8": -0.02, "C12": 0.01}, "work_function_eV": {"clean": 4.43, "with_it": 3.77}, "d_band_centre_of_the_bonded_atoms_when_clean_eV": 1.95, "largest_move_of_a_slab_atom_Å": 0.31, "wavenumbers_cm-1": "33 39 44 67 69 74 85 93 97 103 132 161 185 219 239 246 270 391 423 436 716 805 840 929 943 974 1033 1052 1269 1326 1352 1361 1393 1418 1427 1456 1581 2791 2906 2933 2957 2988 2996 3035 3078", "poses_and_their_eV_above_it_on_the_structures_mesh": [["Sc to 3 Al; Br to 1 Sc (×2)", 0.0], ["Sc to 3 Al and 2 Sc; Br to 1 Sc (×2)", 0.02], ["Sc to 3 Al and 1 Sc; Br to 1 Sc (×2)", 0.03], ["Sc to 3 Al; Br to 1 Sc (×2)", 0.12]], "structure_Å": "Sc1 0.00 0.00 2.12; Br2 -0.05 -2.53 2.76; Br3 -2.18 1.31 2.78; C4 1.39 0.68 4.04; H5 2.01 -0.22 3.97; H6 0.48 0.62 4.64; C7 1.87 1.89 3.63; C8 3.24 2.02 3.04; H9 3.67 1.06 2.72; H10 3.24 2.76 2.20; H11 3.93 2.47 3.78; C12 1.12 3.17 3.85; H13 1.00 3.71 2.89; H14 1.71 3.83 4.51; H15 0.13 3.01 4.29; Al(s) 0.36 1.89 -0.10; Al(s) 1.83 -0.64 -0.10; Al(s) -1.13 -0.63 -0.32; Sc(s) 0.31 -3.09 0.03; Sc(s) -2.52 1.82 0.05"}, "run_times": ["a search for a fragment's poses with the learned potential PET-MAD (79 atoms): 590 s on 16 vCPUs (AMD EPYC).", "relaxations with a learned potential, and not DFT (79 atoms): 24 s on one shared H100.", "rev-vdW-DF2 relaxation of a slab, 6 runs (64 to 79 atoms): 17 to 458 s each on 16 vCPUs (AMD EPYC, Intel Xeon).", "rev-vdW-DF2 single point on a slab, with a search for lower electronic states, 4 runs (64 to 79 atoms): 16 to 487 s each on 16 vCPUs (AMD EPYC, Intel Xeon).", "r²SCAN+rVV10 single point on a slab, with a search for lower electronic states, 2 runs (64 to 79 atoms): 77 to 87 s each on 16 vCPUs (AMD EPYC).", "optB88-vdW single point on a slab, with a search for lower electronic states, 2 runs (64 to 79 atoms): 23 to 70 s each on 16 vCPUs (AMD EPYC, Intel Xeon).", "RPBE single point on a slab, with a search for lower electronic states, 2 runs (64 to 79 atoms): 19 to 88 s each on 16 vCPUs (AMD EPYC, Intel Xeon).", "rev-vdW-DF2 force constants of an adsorbate by finite differences in the DFT code, 3 runs (79 atoms): 291 to 683 s each on 16 vCPUs (AMD EPYC, Intel Xeon)."]}